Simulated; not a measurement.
{"formula": "Li2S", "space_group": "Fm-3m", "property": "dielectric response", "method": {"name": "r²SCAN perturbation theory, at 0 K", "program": "dft", "known_error": "In our tests against measurements, in r²SCAN, electronic permittivities of main-group and closed-shell compounds were typically 4% too high (65 crystals), and static ones under 20 were 4% off (85, mostly measured at room temperature)."}, "notes": ["The indices and the reflectance, at normal incidence, hold well below the gap and above the vibrations, and the polarisability is by Clausius and Mossotti's relation.", "The listed frequencies are harmonic, at Γ and transverse, with each degenerate set given once. Stability away from Γ wasn't calculated.", "The remaining notes are on the crystal's structure and ground state.", "The gap in r²SCAN is typically 20 to 30% too narrow, by our tests."], "values": {"static_permittivity": 7.21, "electronic_permittivity": 3.63, "ionic_permittivity": 3.58, "refractive_index": 1.91, "principal_refractive_indices": [1.905, 1.905, 1.905], "birefringence": 0.0, "reflectance_below_the_gap": 0.097, "electronic_polarisability_Å3_per_formula_unit": 5.14, "static_permittivity_tensor": [[7.21, 0, 0], [0, 7.21, 0], [0, 0, 7.21]], "electronic_permittivity_tensor": [[3.63, 0, 0], [0, 3.63, 0], [0, 0, 3.63]], "born_charges_e": [{"site": "Li", "mean": 0.95}, {"site": "S", "mean": -1.9}], "infrared_active_frequencies_cm-1": [333], "permittivity_that_each_adds": [3.58], "other_optical_frequencies_cm-1": [384], "highest_polar_longitudinal_frequency_cm-1": 469}, "measured": ["The measured highest Raman-active phonon that isn't an LO mode is 373 cm⁻¹, by Raman spectroscopy, on a deposit on a glassy carbon electrode (Prehal et al., Nature Communications, 2022).", "A measured frequency includes anharmonicity, which a harmonic one leaves out, and a mode that the measurement doesn't see can lie higher.", "Measured: highest zone-centre phonon 373 cm⁻¹ (powder, Raman spectroscopy)."], "structure": {"cell": {"a": 5.69}, "sites": [["Li", "8c", 0.25, 0.25, 0.25], ["S", "4a", 0, 0, 0]], "relaxed_in": "r²SCAN", "starting_structure": "a measured one from the Crystallography Open Database"}, "ground_state": {"method": "r²SCAN", "program": "dft", "energy_above_hull_meV_per_atom": 0, "magnetic_order": "none"}, "notes_on_the_results": {"notes": ["The ions' part of the static permittivity comes from the vibration at 333 cm⁻¹, whose kinetic energy is 70% Li and 30% S.", "The lowest optical vibration's kinetic energy is 70% Li and 30% S, and the highest one's 100% Li.", "The structure's symmetry forbids piezoelectricity."]}, "run_times": {"this_property": ["r²SCAN DFPT Γ-point phonons, permittivity and Born charges with their ground state (3 atoms, 6×6×6 k-mesh, further k-points of its own for the field's response): 13 s on 4 vCPUs (Intel Xeon)."]}}